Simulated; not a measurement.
{"formula": "Y6Ge2SbS3", "space_group": "C2/m", "property": "relaxed structure and formation energy", "method": {"name": "r²SCAN", "program": "dft", "known_error": "On compounds other than oxides and halides in our tests, it missed measured formation enthalpies by 0.06 eV per atom and volumes by 1.6% on average. Its competing phases and elements may have used any of our builds. Put on one zero, their energies agreed within 0.13 meV per atom in nine of ten, but about one magnetic run in fifty ended in another state."}, "notes": ["A learned potential took the relaxation's first steps, and DFT finished it. No distortion of lower symmetry was looked for, except any that an order of spins or orbitals brings, so the crystal may be unstable against one.", "The values with spin–orbit coupling rest on a further run, with no atom moved. All the others leave it out.", "The hull is built from a list of measured and predicted phases of these elements, in the same method. Most of those were relaxed by a learned potential and then loosely by DFT, which in a few left the potential's cell as it was.", "In our tests the cohesive energies of 22 transition metals missed by 0.4 eV per atom on average, and a compound carries its elements' errors in proportion.", "The states at the Fermi level are averaged over about 0.1 eV.", "A label such as Y1 counts that element's sites, in the structure's order.", "Our list of phases has no other structure of this formula, so none was compared."], "values": {"formation_energy_eV_per_atom": -1.733, "energy_above_hull_meV_per_atom": 49, "cohesive_energy_eV_per_atom": 5.39, "band_gap_eV": 0.0, "states_at_fermi_level_per_eV_per_atom": 0.18, "unenhanced_sommerfeld_coefficient_mJ_per_K2_per_mol_of_atoms": 0.43, "density_g_per_cm3": 5.1, "volume_Å3_per_atom": 24.31, "magnetic_order": "none", "formation_energy_with_spin_orbit_eV_per_atom": -1.733, "band_gap_with_spin_orbit_eV": 0.0, "states_at_fermi_level_with_spin_orbit_per_eV_per_atom": 0.18, "dimensions_of_bonding": 3, "is_polar": false, "nearest_neighbours_Å": {"Y–S": 2.82, "Y–Ge": 2.85, "Y–Sb": 2.98}, "neighbours": {"Y1": "3 Ge (1 at 2.86 and 2 at 2.87 Å) and 3 S (2 at 2.92 and 1 at 2.93 Å)", "Y2": "3 S (1 at 2.82 and 2 at 2.94 Å), 2 Ge at 2.86 Å and 1 Sb at 2.99 Å", "Y3": "3 S (2 at 2.82 and 1 at 2.93 Å), 1 Ge at 2.85 Å and 2 Sb at 2.98 Å", "Ge": "6 Y (1 at 2.85, 3 at 2.86 and 2 at 2.87 Å) [octahedron]", "Sb": "6 Y (4 at 2.98 and 2 at 2.99 Å) [octahedron]", "S1": "6 Y (4 at 2.82 and 2 at 2.93 Å) [SY₆ octahedron, angles 87 to 93°]", "S2": "6 Y at 2.82 to 2.94 Å [SY₆ octahedron, angles 88 to 94°]"}, "shortest_distances_of_other_pairs_Å": {"Y–Y": 3.87}, "lowest_mixture_of_other_formulas": [{"formula": "Y3GeS2", "space_group": "Immm", "share_of_atoms": 0.5, "formation_energy_eV_per_atom": -1.944, "structure_is_by_analogy": true}, {"formula": "Y2GeS", "space_group": "I4_1/amd", "share_of_atoms": 0.333, "formation_energy_eV_per_atom": -1.729, "structure_is_from": "Alexandria"}, {"formula": "YSb", "space_group": "Fm-3m", "share_of_atoms": 0.167, "formation_energy_eV_per_atom": -1.399, "structure_is_from": "the Materials Project"}], "energy_above_that_mixture_meV_per_atom": 49}, "structure": {"cell": {"a": 17.809, "b": 4.102, "c": 8.187, "beta": 102.7}, "sites": [["Y", "4i", 0.1689, 0, 0.5812], ["Y", "4i", 0.1722, 0, 0.0937], ["Y", "4i", 0.4972, 0, 0.7352], ["Ge", "4i", 0.3334, 0, 0.6657], ["Sb", "2a", 0, 0, 0], ["S", "2c", 0, 0, 0.5], ["S", "4i", 0.3345, 0, 0.1663]], "relaxed_in": "r²SCAN", "before_relaxation": {"source": "a calculated one from the Alexandria database", "space_group": "C2/m", "cell": {"a": 17.815, "b": 4.104, "c": 8.197, "beta": 102.72}, "sites": [["Y", "4i", 0.1681, 0, 0.5825], ["Y", "4i", 0.1725, 0, 0.0919], ["Y", "4i", 0.4978, 0, 0.7341], ["Ge", "4i", 0.3332, 0, 0.6658], ["Sb", "2a", 0, 0, 0], ["S", "2c", 0, 0, 0.5], ["S", "4i", 0.3347, 0, 0.1665]]}}, "notes_on_the_results": {"notes": ["Through its 3 S, each Y shares edges with 3 Y, and corners with 9 Y (Y–S–Y 88 to 180°). That count leaves out Ge and Sb.", "The formation energy is relative to hcp Y (ferromagnetic in r²SCAN, unlike the real metal; the moments lower that metal by about 40 meV per Y atom), diamond Ge, rhombohedral Sb and orthorhombic S₈.", "No lower state came from starting with parallel spins."]}, "run_times": {"relaxation_and_ground_state": ["The learned potential PET-MAD, first guess at the structure, which DFT may not use (12 atoms): 12 s on 4 vCPUs (AMD EPYC).", "r²SCAN single point, 2 runs (12 atoms): 17 s (36 k-points, spin-polarised) and 17 s (135 k-points, light settings) on 4 vCPUs (AMD EPYC).", "r²SCAN single point, 3 runs (12 atoms): from 10 s (288 k-points) to 14 s (135 k-points, spin-polarised, light settings) on 16 vCPUs (AMD EPYC), summing to 34 s.", "r²SCAN relaxation (12 atoms, 162 k-points, 5 steps): 14 s on 16 vCPUs (AMD EPYC).", "r²SCAN single point with band energies (12 atoms, 160 k-points, bands at 225 k-points): 14 s on 16 vCPUs (AMD EPYC).", "r²SCAN single point with density of states (12 atoms, 80 k-points, 640-point k-mesh for the density of states): 14 s on 16 vCPUs (AMD EPYC).", "r²SCAN+SOC single point with density of states (12 atoms, 80 k-points, 640-point k-mesh for the density of states): 41 s on 16 vCPUs (AMD EPYC).", "Together these used 34 vCPU-minutes."]}}